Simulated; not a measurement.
{"formula": "TaV2Sn", "space_group": "P4/mmm", "property": "optical response and colour of a metal", "method": {"name": "r²SCAN", "program": "dft", "known_error": "In our tests on 21 metals, its reflectance near 633 nm missed the measured one by 4 percentage points in the median, but by 19 to 28 in copper, TiN and AuAl₂, and in an earlier test by 38 in VN."}, "notes": ["The spectrum is that of independent particles, without local fields or spin–orbit coupling. The free electrons' damping isn't calculated, but taken as 0.1 eV. The transitions between bands are smeared by 0.1 eV, and their lifetimes, which would smooth peaks and dips, are left out.", "A reflectance is a flat surface's at normal incidence, and the colour is that of its mirror reflection in daylight. They and ε are means over polarisations. The film is free-standing and has that mean ε, and the sunlight is AM1.5G. The sphere is far smaller than the wavelength, and a value for a range is a mean over photon energy.", "These are the figures of the magnetic order that is given, and can change much with that order. The plasma energy and colour can be far off if the moments are false.", "The lowest plasmon is taken as the first energy at which ε₁ rises through zero with an ε₂ under 2, or under 5 if that zero is sharp. The strongest peak of energy loss can lie far higher. Over 8 eV ε₁ often grazes zero, so the plasmon can be many eV wide, and another zero could have counted. Its energy hasn't been tested against measurement.", "The remaining notes are on the crystal's structure and ground state.", "r²SCAN can give a metal moments that are too large, or that the real one lacks, and can choose the wrong order."], "values": {"unscreened_plasma_energy_of_free_electrons_eV": 3.12, "least_unscreened_plasma_energy_over_polarisations_eV": 3.01, "polarisation_of_plasmon_and_onset": "none, as they are those of the mean ε", "lowest_plasmon_eV": 18.65, "interband_onset_eV": null, "reflectance_percent": {"450 nm": 50, "550 nm": 56, "633 nm": 56, "650 nm": 56}, "permittivity_at_633_nm": {"ε1": 7.3, "ε2": 29}, "interband_ε2": {"0.5 eV": 24, "0.75 eV": 26, "1 eV": 31, "1.25 eV": 30, "1.5 eV": 29, "2 eV": 28, "3 eV": 17, "5 eV": 9.4}, "colour_CIELAB": {"L*": 79, "a*": -2, "b*": 5, "C*": 5}, "sunlight_absorbed_by_an_opaque_piece_percent": 45, "daylight_through_a_10_nm_film_percent": 17, "width_of_hyperbolic_range_eV": 0.0, "absorption_of_a_small_sphere_in_water_um2_per_um3": {"400 to 700 nm": 11, "700 to 1350 nm": 3.7}, "mean_interband_ε2_from_800_to_2500_nm": 28}, "structure": {"cell": {"a": 4.367, "c": 3.446}, "sites": [["Ta", "1a", 0, 0, 0], ["V", "2e", 0, 0.5, 0.5], ["Sn", "1c", 0.5, 0.5, 0]], "relaxed_in": "r²SCAN", "starting_structure": "a calculated one from the Alexandria database"}, "ground_state": {"method": "r²SCAN", "program": "dft", "energy_above_hull_meV_per_atom": 35, "magnetic_order": "antiferromagnetic"}, "notes_on_the_results": {"notes": ["The free electrons' plasma energy is 3.12 eV (3.0 across c and 3.3 along c). The mean ε₁ first rises through zero at 0.53 eV, but with an ε₂ of 30 that is too damped to count as a plasmon. The lowest zero that is sharp, or has little loss, is the plasmon at 18.65 eV.", "Up to 8 eV, the mean ε₂ of the transitions between bands has a local peak of 31 at 1.1 eV. It is already over 1 at 0.3 eV, the lowest energy that is looked at, so no onset is given. A clear window, in which it stays under 1 just above the plasmon, is looked for only where the plasmon lies under 5 eV.", "At 633 nm, depending on the polarisation, it reflects 58% across c and 52% along c, a contrast of 6 points.", "The absorption of a small sphere of it in water has no strong, clear peak between 0.5 and 5 eV, but rises to 54 μm² per μm³ by 5 eV. The sphere's plasmon needs ε₁ near −3.5 and a small ε₂.", "From 3.83 eV to 4.47 eV, ε₁ is negative for one polarisation and positive for another, and that is the widest of several such stretches. But to count as hyperbolic it has to be larger in size than ε₂ in both, and no such range is 0.05 eV wide. Within that stretch it comes nearest at 4.36 eV, where ε is −2.8 + 13i across c and 2.0 + 13i along c."]}, "run_times": {"this_property": ["r²SCAN single point with independent-particle optics (8 atoms, 640 k-points, 320-point k-mesh for the optics, 124 bands, k·p interpolation between the k-points, spin-polarised): 2.6 min on 4 vCPUs (Intel Xeon)."]}}